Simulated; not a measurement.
{"material": "amorphous B₅₃Al₃₅Zn₁₂ oxide", "family": "silicate glasses and oxynitrides", "design": {"base": "B", "second": "Al", "second_percent": 35, "third": "Zn", "third_percent": 12, "fourth": null, "fourth_percent": 0, "nitrogen": 0}, "nominal_atomic_percent": {"Al": 14.34, "B": 21.72, "O": 59.02, "Zn": 4.92}, "method": "One cell of this glass, which learned potentials quenched from the melt and DFT then relaxed. One cell's values scatter about the glass's. Springs kept the hot anions from pairing. So fast a quench leaves more disorder than a real glass has, and the composition may really crystallise or unmix. VASP then calculated the cells in r²SCAN+rVV10 at one k-point, without spin. A cell counts as relaxed if no force is over 0.15 eV/Å. A learned potential proposes how the ions follow a strain or a field, and directions in which it slides are pinned. That can leave one cell's modulus a fifth too high. The moduli are Voigt's averages, an upper bound. Neighbours are counted within 1.32 times the cation's usual distance to its three nearest anions, and their means are over the cations. The mean bond length averages each kind of bond's median. The formation energy is from the elements' crystals and molecules, whose runs had their own cutoff and k-meshes, with no correction. The electrons' responses are plain r²SCAN's. The spectrum is of independent electrons on a finer mesh, with the empty bands raised by HSE06's shift. Tauc's line is fitted where α is 30,000 to 200,000 per cm, and no gap is given where it ends well below the cells' lowest transitions. The index is at 633 nm, from ε∞ in a finite field, with that spectrum's dispersion.", "check_against_measurements": {"summary": "Against measurements on dense films and bulk glasses of oxides and oxynitrides, this method's mean error, and its root-mean-square error in a change, were: density 1% low and 5% (45 cases); Young's modulus 18% low and 21% (29 cases); index 1% high and 3% (34 cases); dielectric constant κ 3% low and 37% (76 cases); Tauc gap 13% low and 23% (31 cases, and 1 with no value). Over amorphous materials of all sorts, they were 1% high and 2% for 50 bond lengths, and 1% high and 13% for 53 coordination numbers. No formation energy or thermal conductivity was compared.", "properties": {"density": {"bar": "met", "least_change_taken_as_resolved": "12%"}, "Young's modulus": {"bar": "missed, with an error in a change of 21% (23% among films), against a bar of 11% and 64% for predicting no change", "least_change_taken_as_resolved": "26%"}, "refractive index": {"bar": "missed, with an error in a change of 4.1% among films, against a bar of 3.5% and 19% for predicting no change", "least_change_taken_as_resolved": "7%"}, "dielectric constant κ": {"bar": "missed, with an error in a change of 37% (45% among films), against a bar of 15% and 90% for predicting no change", "least_change_taken_as_resolved": "57%"}, "Tauc gap": {"bar": "missed, with an error in a change of 23%, against a bar of 9% and 39% for predicting no change", "least_change_taken_as_resolved": "26%"}, "mean bond length": {"bar": "missed, with an error in a change of 2.7% among films, against a bar of 2% and 22% for predicting no change", "least_change_taken_as_resolved": "4%"}, "mean coordination number": {"bar": "missed, with an error in a change of 13% (15% among films), against a bar of 10% and 69% for predicting no change", "least_change_taken_as_resolved": "17%"}}}, "atoms_in_the_cell": {"Al": 15, "B": 21, "O": 59, "Zn": 5}, "density_g_per_cm3": 2.874, "youngs_modulus_gpa": 95.954, "mean_coordination": 3.951, "mean_bond_length_angstrom": 1.677, "formation_energy_ev_per_atom": -2.69, "static_dielectric_constant": 6.601, "refractive_index": 1.612, "tauc_gap_ev": 6.403, "bulk_modulus_gpa": 71.297, "shear_modulus_gpa": 37.609, "electronic_dielectric_constant": 2.565, "hse06_gap_between_levels_at_gamma_ev": 5.972, "failures": [], "structure_from_the_learned_potential": {"cubic_cell_side_angstrom": 10.311, "positions_angstrom": {"Al": [[4.034, 3.441, 6.036], [5.847, 2.418, 1.922], [1.689, 4.492, 7.383], [0.836, 9.423, 7.65], [2.293, 8.378, 2.544], [7.014, 8.59, 1.047], [0.934, 0.814, 3.03], [1.386, 3.575, 4.435], [5.051, 1.214, 4.77], [6.999, 3.258, 9.779], [6.157, 9.021, 6.221], [8.506, 6.068, 0.164], [9.024, 8.006, 5.973], [8.265, 8.505, 8.556], [9.195, 2.767, 4.187]], "B": [[8.679, 0.96, 8.637], [7.786, 4.355, 2.255], [5.853, 4.811, 4.055], [7.744, 0.965, 5.013], [0.807, 6.368, 1.188], [3.064, 0.363, 1.325], [2.444, 8.792, 9.894], [0.788, 4.323, 0.04], [3.442, 3.026, 3.094], [8.309, 9.502, 3.402], [4.533, 8.626, 8.684], [3.937, 6.702, 10.028], [5.263, 6.588, 2.225], [2.003, 7.409, 6.381], [4.448, 8.718, 4.418], [9.837, 2.591, 1.498], [0.752, 1.531, 7.632], [5.39, 0.543, 0.374], [0.928, 8.755, 4.825], [9.706, 5.254, 5.629], [4.368, 4.37, 8.828]], "O": [[10.28, 3.276, 0.369], [6.908, 3.743, 1.324], [8.962, 3.21, 2.448], [3.709, 2.411, 4.265], [8.169, 9.352, 2.084], [6.691, 0.282, 5.559], [4.15, 9.982, 4.94], [10.111, 5.026, 6.882], [8.4, 5.57, 1.862], [9.0, 6.352, 5.266], [7.203, 4.531, 3.62], [4.081, 0.917, 0.624], [1.504, 7.505, 5.045], [4.281, 6.608, 1.259], [8.539, 0.441, 3.981], [5.455, 8.014, 4.999], [10.046, 4.331, 4.614], [8.047, 10.16, 9.015], [5.784, 9.59, 0.417], [6.236, 1.65, 0.338], [0.721, 2.845, 7.626], [9.819, 8.014, 7.773], [10.219, 1.342, 1.72], [1.979, 6.304, 7.161], [8.237, 2.242, 8.836], [1.206, 7.109, 2.201], [6.399, 7.333, 2.161], [4.847, 7.382, 9.167], [3.787, 8.232, 3.345], [5.347, 4.327, 5.18], [5.551, 3.789, 9.003], [0.538, 2.017, 4.245], [7.559, 8.28, 6.939], [1.758, 0.687, 7.333], [8.116, 2.208, 5.405], [2.52, 1.039, 2.345], [4.296, 3.239, 2.033], [3.561, 4.093, 7.747], [2.62, 7.329, 10.039], [2.301, 8.599, 6.935], [2.321, 3.83, 3.002], [9.921, 0.73, 7.963], [5.101, 5.619, 3.2], [7.758, 7.623, 10.016], [2.318, 4.008, 5.773], [2.55, 9.387, 1.07], [1.341, 5.073, 1.076], [6.027, 1.503, 3.332], [3.813, 5.254, 9.774], [8.307, 8.43, 4.268], [5.145, 9.254, 7.622], [1.167, 9.043, 9.373], [4.631, 1.826, 6.432], [1.161, 9.409, 3.615], [10.166, 6.67, 0.239], [8.127, 4.717, 9.459], [3.505, 9.384, 9.158], [1.017, 4.753, 9.104], [0.046, 9.268, 5.73]], "Zn": [[0.985, 6.938, 8.852], [3.645, 0.239, 7.034], [9.36, 3.812, 8.242], [7.934, 6.684, 3.477], [3.331, 4.851, 1.436]]}}, "structure_relaxed_by_dft": {"cubic_cell_side_angstrom": 10.321, "positions_angstrom": {"Al": [[4.04, 3.45, 6.046], [5.848, 2.416, 1.921], [1.7, 4.49, 7.398], [0.825, 9.439, 7.654], [2.289, 8.38, 2.543], [7.039, 8.588, 1.039], [0.93, 0.81, 3.024], [1.385, 3.561, 4.449], [5.037, 1.211, 4.777], [7.013, 3.257, 9.8], [6.164, 9.024, 6.227], [8.516, 6.068, 0.164], [9.03, 8.017, 5.969], [8.275, 8.501, 8.561], [9.206, 2.752, 4.203]], "B": [[8.687, 0.956, 8.635], [7.794, 4.356, 2.27], [5.841, 4.839, 4.067], [7.731, 0.973, 5.019], [0.803, 6.376, 1.194], [3.08, 0.362, 1.339], [2.441, 8.819, 9.905], [0.798, 4.324, 0.046], [3.442, 3.026, 3.101], [8.315, 9.519, 3.401], [4.541, 8.642, 8.692], [3.933, 6.71, 10.038], [5.262, 6.613, 2.229], [2.02, 7.408, 6.392], [4.451, 8.722, 4.411], [9.837, 2.591, 1.512], [0.743, 1.535, 7.6], [5.424, 0.531, 0.372], [0.944, 8.765, 4.823], [9.719, 5.259, 5.639], [4.374, 4.366, 8.845]], "O": [[10.291, 3.29, 0.398], [6.916, 3.738, 1.335], [8.956, 3.21, 2.469], [3.71, 2.411, 4.275], [8.189, 9.355, 2.08], [6.684, 0.274, 5.562], [4.148, 9.987, 4.936], [10.117, 5.044, 6.9], [8.419, 5.571, 1.864], [9.032, 6.367, 5.259], [7.198, 4.561, 3.628], [4.121, 0.911, 0.663], [1.546, 7.527, 5.043], [4.279, 6.625, 1.257], [8.534, 0.456, 3.981], [5.455, 8.018, 5.004], [10.058, 4.315, 4.639], [8.066, 10.157, 9.014], [5.814, 9.586, 0.395], [6.268, 1.644, 0.342], [0.713, 2.851, 7.609], [9.83, 8.024, 7.776], [10.212, 1.335, 1.728], [1.989, 6.295, 7.16], [8.249, 2.239, 8.844], [1.183, 7.129, 2.211], [6.406, 7.352, 2.161], [4.846, 7.394, 9.174], [3.792, 8.249, 3.328], [5.332, 4.354, 5.194], [5.55, 3.774, 9.037], [0.539, 2.008, 4.248], [7.568, 8.281, 6.943], [1.75, 0.69, 7.294], [8.108, 2.217, 5.419], [2.515, 1.048, 2.341], [4.305, 3.247, 2.043], [3.566, 4.086, 7.759], [2.614, 7.345, 10.039], [2.294, 8.601, 6.963], [2.315, 3.827, 3.013], [9.926, 0.727, 7.945], [5.094, 5.651, 3.211], [7.773, 7.622, 10.022], [2.319, 4.0, 5.784], [2.557, 9.396, 1.073], [1.354, 5.089, 1.077], [6.026, 1.508, 3.347], [3.814, 5.26, 9.783], [8.309, 8.449, 4.275], [5.149, 9.262, 7.622], [1.169, 9.084, 9.379], [4.633, 1.83, 6.439], [1.167, 9.423, 3.609], [10.176, 6.671, 0.234], [8.132, 4.711, 9.48], [3.516, 9.411, 9.173], [1.031, 4.737, 9.113], [0.05, 9.264, 5.729]], "Zn": [[0.986, 6.944, 8.857], [3.642, 0.245, 7.05], [9.357, 3.816, 8.237], [7.96, 6.697, 3.469], [3.336, 4.869, 1.453]]}}, "run_times": ["melt and quench on the learned potential PET-MAD-S 1.6 (with VASP's single points, to correct its pressure), 6 runs (100 atoms): 5,020 to 5,457 s each on 4 vCPUs (Intel Xeon).", "r²SCAN+rVV10 relaxation in VASP, 6 runs (100 atoms): 529 to 2,251 s each on 16 vCPUs (AMD EPYC).", "r²SCAN response to a field in VASP, 4 runs (100 atoms): 1,202 to 1,874 s each on 16 vCPUs (AMD EPYC).", "r²SCAN+rVV10 force constants in VASP, 4 runs (100 atoms): 728 to 1,539 s each on 16 vCPUs (AMD EPYC, Intel Xeon).", "r²SCAN+rVV10 elastic constants in VASP, 6 runs (100 atoms): 1,162 to 1,714 s each on 16 vCPUs (AMD EPYC, Intel Xeon).", "HSE06 levels in VASP, 4 runs (100 atoms): 119 to 166 s each on 16 vCPUs (AMD EPYC).", "r²SCAN optical spectrum in VASP, 4 runs (100 atoms): 391 to 638 s each on 16 vCPUs (AMD EPYC, Intel Xeon)."]}